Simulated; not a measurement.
{"formula": "CuFe5(PO4)6", "space_group": "R3", "property": "relaxed structure and formation energy", "method": {"name": "r²SCAN+U (U = 3 eV on Cu and 2.5 eV on Fe)", "program": "dft", "known_error": "On oxides, oxysalts and halides of mono- and divalent Cu in our tests, each left out of the fit of its elements' energies, it missed measured formation enthalpies by 0.02 eV per atom on average. Its competing phases and elements may have used any of our builds. Put on one zero, their energies agreed within 0.13 meV per atom in nine of ten, but about one magnetic run in fifty ended in another state."}, "notes": ["A learned potential took the relaxation's first steps, and DFT finished it. No distortion of lower symmetry was looked for, except any that an order of spins or orbitals brings, so the crystal may be unstable against one.", "The hull is built from a list of measured and predicted phases of these elements, in the same method. Most of those were relaxed by a learned potential and then loosely by DFT, which in a few left the potential's cell as it was.", "The energies of the metals with a U, and of O₂, F₂ and Cl₂, each have a shift that is fitted to measured formation enthalpies.", "A label such as Fe1 counts that element's sites, in the structure's order.", "The formation energy is relative to Cu's fitted energy, Fe's fitted energy, black P (measured enthalpies usually start from red P or else from white P, which lies higher) and O₂'s fitted energy.", "In our tests on ten oxides and oxychlorides of divalent Cu, the gap in r²SCAN with a U missed measured ones by 0.4 eV on average, and was from 1.0 too narrow to 0.4 too wide.", "r²SCAN+U can choose the wrong magnetic order, or give one to a crystal that really has none.", "Where Cu is beyond divalent, the gap and the moments can be false: r²SCAN with a U gave both to LaCuO₃, whose films are paramagnetic metals (Wang et al., arXiv:2504.07369, 2025)."], "structure": {"cell": {"a": 8.551, "c": 20.085}, "sites": [["Cu", "3a", 0, 0, 0.0021], ["Fe", "3a", 0, 0, 0.1464], ["Fe", "3a", 0, 0, 0.2922], ["Fe", "3a", 0, 0, 0.4998], ["Fe", "3a", 0, 0, 0.6462], ["Fe", "3a", 0, 0, 0.7931], ["P", "9b", -0.0008, 0.7006, 0.3955], ["P", "9b", 0.0379, 0.3701, 0.5644], ["O", "9b", 0.0054, 0.1747, 0.5746], ["O", "9b", 0.0044, 0.204, 0.9614], ["O", "9b", 0.012, 0.8355, 0.0742], ["O", "9b", 0.0095, 0.8054, 0.4577], ["O", "9b", 0.1388, 0.6776, 0.0002], ["O", "9b", 0.1454, 0.4614, 0.5026], ["O", "9b", 0.165, 0.6744, 0.385], ["O", "9b", 0.1683, 0.4855, 0.8849]], "relaxed_in": "r²SCAN+U (U = 3 eV on Cu and 2.5 eV on Fe)", "before_relaxation": {"source": "a calculated one from the Alexandria database", "space_group": "R3", "cell": {"a": 8.642, "c": 20.31}, "sites": [["Cu", "3a", 0, 0, 0], ["Fe", "3a", 0, 0, 0.1444], ["Fe", "3a", 0, 0, 0.2911], ["Fe", "3a", 0, 0, 0.5004], ["Fe", "3a", 0, 0, 0.6463], ["Fe", "3a", 0, 0, 0.7925], ["P", "9b", 0.0005, 0.7026, 0.3956], ["P", "9b", 0.0367, 0.3697, 0.5644], ["O", "9b", 0.005, 0.1747, 0.5745], ["O", "9b", 0.0071, 0.2087, 0.9619], ["O", "9b", 0.0138, 0.8339, 0.0751], ["O", "9b", 0.0149, 0.8095, 0.4572], ["O", "9b", 0.1385, 0.6761, 0.0003], ["O", "9b", 0.1466, 0.4638, 0.5039], ["O", "9b", 0.165, 0.6742, 0.385], ["O", "9b", 0.1673, 0.4867, 0.8845]]}}, "values": {"formation_energy_eV_per_atom": -2.055, "energy_above_hull_meV_per_atom": 70, "band_gap_eV": 1.04, "gap_is_direct": false, "least_direct_gap_eV": 1.08, "density_g_per_cm3": 3.57, "volume_Å3_per_atom": 11.78, "magnetic_order": "ferrimagnetic", "kind_of_order_is_decided_in_this_method": true, "net_moment_μB_per_formula_unit": 3.0, "dimensions_of_bonding": 3, "is_polar": true, "nearest_neighbours_Å": {"P–O": 1.51, "Fe–O": 1.89, "Cu–O": 1.91}, "neighbours": {"Cu": "6 O (3 at 1.91 and 3 at 2.06 Å) [CuO₆ octahedron, angles 76 to 103°]", "Fe1 and Fe4": "6 O at 2.06 to 2.07 Å [FeO₆ octahedron, angles 76 to 104°]", "Fe2, Fe3 and Fe5": "6 O at 1.89 to 2.10 Å [FeO₆ octahedron, uneven bonds, angles 75 to 102°]", "P1 and P2": "4 O at 1.51 to 1.57 Å", "O1, O7 and O8": "1 P at 1.56 to 1.57 Å and 2 Fe at 2.06 to 2.10 Å", "O2": "1 P at 1.51 Å and 1 Cu at 1.91 Å (P–O–Cu 147°)", "O3": "1 P at 1.56 Å, 1 Cu at 2.06 Å and 1 Fe at 2.06 Å", "O4, O5 and O6": "1 P at 1.51 Å and 1 Fe at 1.89 to 1.90 Å (P–O–Fe 150°)"}, "shortest_distances_of_other_pairs_Å": {"Cu–Fe": 2.9, "Fe–Fe": 2.93}, "lowest_mixture_of_other_formulas": [{"formula": "FePO4", "space_group": "P-1", "share_of_atoms": 0.583, "formation_energy_eV_per_atom": -2.197, "structure_is_from": "the Materials Project"}, {"formula": "Cu3Fe4(PO4)6", "space_group": "P-1", "share_of_atoms": 0.257, "formation_energy_eV_per_atom": -2.05, "structure_is_from": "OQMD"}, {"formula": "CuFe2(P2O7)2", "space_group": "P2_1/c", "share_of_atoms": 0.146, "formation_energy_eV_per_atom": -2.174, "structure_is_from": "the Materials Project"}, {"formula": "O2", "share_of_atoms": 0.014}], "energy_above_that_mixture_meV_per_atom": 70}, "notes_on_the_results": {"notes": ["Through its 6 O, Cu shares a face with 1 Fe, and corners with 6 P. Through its 6 O, Fe1 shares faces with 1 Cu and 1 Fe, and corners with 6 P. Through their 6 O, Fe2, Fe3 and Fe5 each share a face with 1 Fe, and corners with 6 P. Through its 6 O, Fe4 shares faces with 2 Fe, and corners with 6 P. Through its 4 O, each P shares corners with 1 Cu and 5 Fe.", "The FePO₄ in the mixture lies 17 meV per atom below a measured form, which is in space group P3_121 (COD 1518115).", "No other structure of this formula was found to lie lower.", "Occupations of the d shells' natural orbitals, out of 1 for each spin, with U = 3 eV on Cu and 2.5 eV on Fe: Cu, majority 0.99 × 5 and minority 1.00, 0.99 × 2, 0.51 × 2; Fe1, majority 1.00, 0.99 × 4 and minority 0.22 × 2, 0.10 × 2, 0.05; Fe2, majority 1.00, 0.99 × 4 and minority 0.22 × 2, 0.11 × 2, 0.08; Fe3, majority 1.00, 0.99 × 4 and minority 0.22 × 2, 0.11 × 2, 0.08. Other sites are left out.", "The band gap is indirect, from the zone-boundary point k = (0, 0, 1.5) to a point near k = (0, 0.4, 0.6). Both edges of the gap belong to the majority spin. The least direct gap within one spin lies at the zone-boundary point k = (0.5, 0, 0.5). Here k is in the reciprocal axes of the conventional cell."]}, "run_times": {"relaxation_and_ground_state": ["The learned potential PET-OMat, first guess at the structure, which DFT may not use (36 atoms): 18 s on 4 vCPUs (AMD EPYC).", "r²SCAN+U single point, 89 runs (spin-polarised): from 7 s (36 atoms, 3×3×3 k-mesh, light settings) to 74 s (72 atoms, 32 k-points, light settings) on 16 vCPUs, summing to 41 min.", "r²SCAN+U relaxation, 3 runs (36 atoms, spin-polarised): from 31 s (50 k-points, 5 steps) to 36 s (50 k-points, 6 steps) on 16 vCPUs (AMD EPYC), summing to 99 s.", "r²SCAN+U single point (36 atoms, 3×3×3 k-mesh, spin-polarised): 41 s on 16 vCPUs (AMD EPYC).", "r²SCAN+U single point (36 atoms, 3×3×3 k-mesh, light settings): 55 s on 4 vCPUs (AMD EPYC).", "r²SCAN+U single point with band energies, 2 runs (36 atoms, 98 k-points, spin-polarised): 57 s (bands at 44 k-points) and 69 s (bands at 55 k-points) on 16 vCPUs (AMD EPYC).", "Together these used 12 vCPU-hours."]}}